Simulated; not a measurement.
{"formula": "Sr2ScGaS5", "space_group": "Cmc2_1", "property": "point defect", "of": {"defect": "Pm on Sr's site", "site": ["Sr", "4a", 0, 0.1299, 0.3634]}, "method": {"name": "HSE06 supercell at one k-point, with the atoms held where r²SCAN left them after a search in PBEsol, and corrected for its size, with the 4f electrons of Pm held in the core, as many as Pm³⁺ has", "program": "VASP 6.6.1, with our DFT code for the band gap and the permittivities, and pydefect 0.10.1 for the correction", "known_error": "This sort of defect wasn't checked systematically, but donors' levels deeper than 0.1 eV were 0.3 eV from measured ones on average, and anion vacancies' 0.5 eV; any level at which the 4f shell of Pm gains or loses an electron is missing, and so is any charge that needs one."}, "notes": ["Charges from +1 to −1 were calculated, in a supercell of 54 atoms whose images lie 10.5 Å apart. There, at one mean-value k-point, away from Γ, VASP relaxed eleven defect structures with PBEsol, and then, with r²SCAN, the best at each charge that the defect held. A relaxation stops, often at its first step in the second functional, once it is predicted to gain under 4 meV more in the first or 8 meV in the second, and that gain is counted. One that runs out of steps may have up to 50 meV left. The size correction (after Kumagai and Oba) uses a static permittivity of 12.9 to 14.4 by axis. Of two sites it is on the one that is lowest at a charge of +1, by 0.06 eV in PBEsol. Its other charges were started only there, and on another site its levels may differ.", "Only the nearest neighbours are listed, so longer bonds may be left out.", "The remaining notes are on the crystal's structure and ground state.", "The gap in r²SCAN is typically 20 to 30% too narrow, by our tests."], "caution": "Some of these results are doubtful; see the notes after them.", "structure": {"cell": {"a": 3.861, "b": 17.436, "c": 12.265}, "sites": [["Sr", "4a", 0, 0.1177, 0], ["Sr", "4a", 0, 0.1299, 0.3634], ["Sc", "4a", 0, 0.2101, 0.6566], ["Ga", "4a", 0, 0.4404, 0.2476], ["S", "4a", 0, 0.0502, 0.6421], ["S", "4a", 0, 0.2919, 0.0191], ["S", "4a", 0, 0.3131, 0.3046], ["S", "4a", 0, 0.3509, 0.678], ["S", "4a", 0, 0.4989, 0.9062]], "relaxed_in": "r²SCAN", "starting_structure": "a calculated one from the Alexandria database"}, "values": {"host_band_gap_eV": 2.93, "stable_charges": [1, 0], "further_charges_may_be_stable": true, "transition_levels": [{"charges": "+1/0", "above_valence_band_eV": 2.88, "below_conduction_band_eV": 0.05, "kind": "shallow donor"}]}, "ground_state": {"method": "r²SCAN", "program": "our DFT code", "energy_above_hull_meV_per_atom": 13, "magnetic_order": "none"}, "notes_on_the_results": {"notes": ["VASP then ran HSE06 on two of the defect's structures and on the perfect cell, with the atoms held. Those are the states that were stable in r²SCAN or might become so, and the hybrid hasn't tested any other charge. The valence-band top is the perfect cell's highest level, moved by r²SCAN's step from its k-point to the true top, and the gap of 2.9 eV is HSE06's by our DFT code.", "As the Fermi level rises through the gap, the defect's charge goes from +1 to 0. (+1/0) is shallow: no deeper state of its electron was found, and a hydrogen-like model with a calculated band mass of 0.62 free-electron masses binds it by roughly 0.047 eV. No negative state was found to be stable in the gap (but no starting structure put a second electron into the first one's distortion).", "Counting from the valence-band top, the study from r²SCAN's energies, in the same gap, has (+1/0) at 2.84 eV. That study's energy at a charge of 0 isn't plain r²SCAN's, whose self-interaction tends to spread a carrier. The trapped electron's energy is taken from its orbital, as calculated in the same structure without that carrier. Not all of that study's levels are settled.", "At a charge of +1, it has 7 S at 2.87 to 3.21 Å, where Sr had 7 S at 3.00 to 3.27 Å.", "The 4f electrons of Pm are held in the core, so any band edge, level or trapping that they would bring is left out. At a charge of −1 the extra electrons spread widely from each of the search's usual starting structures that settled in PBEsol, whose conduction band lies too low. So four distorted starting structures were relaxed again at a k-point where that band lies 0.53 eV higher. None gave a settled structure with those electrons localised in the gap. A DX centre isn't ruled out.", "A shallow level's depth isn't the hybrid's own, since the model takes its mass and permittivity from the study in r²SCAN. HSE06 often makes so wide a gap too narrow, by a few tenths of an eV or, in the widest, by over 2 eV, so levels may lie further from one edge or both than is given, and one just inside the true gap may be missed."]}, "run_times": {"this_property": ["Our DFT code, r²SCAN single point (18 atoms, 24 k-points): 8 s on 4 vCPUs (AMD EPYC).", "Our DFT code, HSE06 single point (18 atoms, 24 k-points): 2.7 min on 16 vCPUs (Intel Xeon).", "Our DFT code, r²SCAN single point with band energies (18 atoms, 81 k-points, bands at 4 k-points): 87 s on 4 vCPUs (Intel Xeon).", "Our DFT code, r²SCAN DFPT Γ-point phonons, permittivity and Born charges with their ground state (18 atoms, 40 k-points, further k-points of its own for the field's response): 88 s on 16 vCPUs (AMD EPYC).", "pydefect, finite-size charge corrections, 21 runs: 2 to 4 s each on 4 vCPUs (AMD EPYC), summing to 53 s.", "Its runs, timed or not, include those on the perfect crystal, and the semilocal search for the defect's structures."]}}